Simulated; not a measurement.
{"formula": "CsBr", "space_group": "Pm-3m", "property": "relaxed structure and ground state", "method": {"name": "PBE", "program": "VASP 6.6.1", "in_general": "The crystal is relaxed with density functional theory in VASP, a plane-wave PAW code, using PBE, a GGA functional, with spin. DFT starts from a learned potential's guess (PET-MAD or PET-OMat) where that lies near the starting structure, and from the starting structure too where the guess goes far. A few collinear magnetic orders are tried wherever a moment survives, and the relaxation keeps the starting symmetry unless such an order lowers it. All this is at 0 K, for perfectly ordered crystals, without zero-point energy, spin–orbit coupling, a Hubbard U or long-range dispersion forces. VASP gives the energies, forces and stresses, and our own optimiser moves the atoms and the cell, with the stress corrected for the finite cutoff."}, "structure": {"cell": {"a": 4.389}, "sites": [["Cs", "1a", 0, 0, 0], ["Br", "1b", 0.5, 0.5, 0.5]], "relaxed_in": "PBE", "starting_structure": "a measured one from the Crystallography Open Database", "before_relaxation": {"space_group": "Pm-3m", "cell": {"a": 4.286}, "sites": [["Cs", "1a", 0, 0, 0], ["Br", "1b", 0.5, 0.5, 0.5]]}}, "values": {"volume_Å3_per_atom": 42.27, "density_g_per_cm3": 4.18, "formation_energy_eV_per_atom": -1.77, "band_gap_eV": 4.25, "least_direct_gap_eV": 4.27, "magnetic_order": "none"}, "measured": ["Measured at an unlisted temperature: a = 4.286 Å (Wyckoff, Crystal Structures, volume 1, 1963; COD 9008788). That cell is probably in the old kX units, and so may be 0.2% too short. The relaxed volume is 7.4% larger."], "notes_on_the_results": {"notes": ["Relaxed CsBr: space group Pm-3m, 2 atoms in the primitive cell, 42.27 Å³ per atom, 4.18 g/cm³", "Neighbours: Cs has 8 Br at 3.80 Å [CsBr₈ cube]. Br has 8 Cs at 3.80 Å.", "Formation energy: −1.770 eV per atom, from bcc Cs (space group Im-3m) and solid Br₂ (space group Cmce).", "Magnetism: no moments survive from a start with parallel spins.", "Band gap (PBE): 4.25 eV, indirect, from M to Γ. The least direct gap is 4.27 eV, at Γ."]}, "run_times": {"this_calculation": ["The learned potential PET-MAD, first guess at the structure, which DFT may not use (2 atoms): 14 s on 4 vCPUs (Intel Xeon).", "VASP, PBE single point (2 atoms, 54 k-points, spin-polarised, light settings): 9 s on 16 vCPUs (AMD EPYC).", "The learned potential PET-OMat, finite-difference Hessian to precondition DFT's relaxation, 2 runs (2 atoms): 9 to 10 s each on 4 vCPUs (AMD EPYC).", "VASP, PBE relaxation, 2 runs (2 atoms): 18 s (256 k-points, 3 steps) and 19 s (54 k-points, 4 steps) on 16 vCPUs.", "VASP, PBE single point with band energies (2 atoms, 108 k-points, bands at 60 k-points): 12 s on 16 vCPUs (AMD EPYC).", "Together these used 18 vCPU-minutes."]}}